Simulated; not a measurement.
{"formula": "Ce2CmO6", "space_group": "P-3m1", "property": "band gap", "method": {"name": "HSE06, without phonons or spin–orbit coupling", "program": "dft", "known_error": "We have no test on such magnets, and in our tests on four magnetic dioxides of actinides HSE06 missed the measured gap by 0.3 eV on average."}, "notes": ["HSE06 with spin–orbit coupling isn't set up here for magnets.", "The remaining notes are on the crystal's structure and ground state.", "Nearly all the compounds of Cm from which the hull is built are copies of like elements' compounds, so a missing competing phase is likelier than usual.", "r²SCAN leaves the 4f electron of trivalent Ce at the Fermi level, which can make an insulator a metal. A partly filled 4f shell has several states in r²SCAN, and a calculation can end in one that is up to 0.1 eV per atom above the lowest.", "Without a U, r²SCAN can turn an insulating oxide or halide with moments into a metal.", "r²SCAN can choose the wrong magnetic order in a metal."], "caution": "The crystal's structure or ground state is in some doubt; see the notes after the results.", "values": {"band_gap_eV": 0.57, "gap_type": "direct", "valence_top_at": "Γ", "conduction_bottom_at": "Γ", "least_direct_gap_eV": 0.57, "band_gap_with_spin_orbit_eV": null}, "structure": {"cell": {"a": 3.835, "c": 9.417}, "sites": [["Ce", "2d", "1/3", "2/3", 0.3329], ["Cm", "1a", 0, 0, 0], ["O", "2c", 0, 0, 0.2493], ["O", "2d", "1/3", "2/3", 0.0812], ["O", "2d", "1/3", "2/3", 0.5834]], "relaxed_in": "r²SCAN", "starting_structure": "a guess, made by putting other elements into another crystal's structure, with its cell estimated from like compounds, by learned potentials and a fit to DFT's volumes"}, "ground_state": {"method": "r²SCAN", "program": "dft", "energy_above_hull_meV_per_atom": 6, "band_gap_eV": 0.0, "band_gap_with_spin_orbit_eV": 0.0, "magnetic_order": "ferromagnetic", "kind_of_order_is_decided_in_this_method": false}, "notes_on_the_results": {"notes": ["Both edges belong to the majority spin.", "The structure was relaxed as a metal's, since r²SCAN leaves it no gap.", "The remaining notes are on the crystal's structure and ground state.", "The magnetic order is undecided, since the lowest states are too close to rank with confidence."]}, "run_times": {"this_property": ["HSE06 single point with band energies, 3 runs (9 atoms, 144 k-points, spin-polarised): from 2.4 min (bands at 3 k-points) to 6.3 min (bands at 9 k-points) on 16 vCPUs (Intel Xeon), summing to 13 min.", "PBEsol+U single point, 2 runs (9 atoms, 36 k-points, spin-polarised): 11 s each on 4 vCPUs (Intel Xeon).", "PBEsol+U search for the lowest filling of the orbitals (9 atoms, 36 k-points, spin-polarised, light settings): 8 s on 4 vCPUs (Intel Xeon).", "Together these used 3.5 vCPU-hours."]}}